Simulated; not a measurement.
{"subject": "Segregation of Ru to the coincidence interface of Ir(111) with Ti(0001)", "series": ["Guests at the coincidence interface of Ir(111) with Ti(0001), in which the guest changes", "Ru at the interfaces of Ir (fcc), in which the other material or the faces that meet changes"], "method": "Plane-wave PAW r²SCAN, at a cutoff of 570 eV, with no spin–orbit coupling, zero-point energy or entropy. The periodic cell has 148 sites and one guest for every 1.02 nm² of the interface, 10.9 Å from its images. Its size is fixed, and its second interface, whose atoms are held, is 13.3 Å away across the Ir. The learned potential PET-MAD proposed forms at the interface from 27 starts. r²SCAN relaxed 10 of those forms, mostly the likeliest to be lowest. The perfect crystal, in a cell of 108 sites, was searched likewise. The starts had the guest both on sites and in holes, and an atom that it replaces goes to the perfect crystal. A guest beside a vacancy wasn't tried, and a large one may lie lower there. Nor was it tried on the sites of the Ti or inside that, where it may lie lower. Relaxations ran to 0.015 eV/Å, looser than the program's default, on 4 k-points with a Gaussian smearing of 0.25 eV. Each energy is a single point on 25 k-points, at a smearing of 0.15 eV, with a search for lower electronic states, extrapolated to no smearing. In those the program solves a few k-points and interpolates to the rest, which isn't its default, and the search's trials take a coarser mesh. The other cells' meshes are about as dense. The other methods are such single points on r²SCAN's lowest structures, scaled to their own volume of Ir: PBEsol (360 eV, lengths × 0.9959) and RPBE (360 eV, lengths × 1.011). Neighbours are an element's atoms up to 1.25 times as far as its nearest. A Bader charge is left out where the program warned that the basins are ill-defined. A segregation energy is a form's energy less that of the guest's lowest form in the perfect crystal, so a negative one means that the interface binds it. Whether the guest would dissolve or precipitate isn't tested.", "known_errors": "In our tests on 6 cases at interfaces, twice the area moved the lowest segregation energy by 0.04 eV on average (8% of the mean size, and at most 0.11 eV), and the change in the work of separation by 0.07 eV on average (8% of the mean size, and at most 0.18 eV). Harder searches on other potentials found a form over 0.05 eV lower, in the bulk or at the interface, in none of 20 random cases, and on the faces in 4 of 20. None of those tests had a compound wire or SiO2. ", "lab_check": "Too few measurements could be compared to pass or fail our segregation energies at interfaces. Against the only one, a loosely measured enthalpy at Al's interface with Al₂O₃, r²SCAN bound the guest too weakly, by 57% of the measured size.", "clean_interface": {"method": "r²SCAN", "surface_cells_of_wire_and_partner": [16, 13], "angle_between_their_shortest_lattice_vectors_deg": 13.9, "wire_strain_percent": 0, "partner_principal_strains_percent": [2.7, 2.7], "wire_thickness_A": 13.3, "partner_thickness_A": 9.0, "wire_atoms_in_a_full_layer": 16, "wire_atoms_added_at_the_interface": 0, "wires_outer_layers": [{"atoms": 16, "spacing_from_the_partners_first_layer_A": 2.14}], "pairs_across_the_interface": {"Ir-Ti": {"shortest_A": 2.37, "within_3.61_A": {"pairs_per_nm2": 46.9, "mean_A": 2.82}}}, "work_of_separation_J_m2": 5.67, "work_of_parting_one_layer_within_the_wire_J_m2": 3.47, "found_by": "learned potentials' searches over translations and the number of the wire's atoms, with the lowest forms relaxed in r²SCAN. The orientation and termination were chosen, and the interface was kept sharp."}, "doubts": ["Some of these results are doubtful; see the notes after them."], "in_the_perfect_crystal": [{"form": "in place of Ir", "r²SCAN": {"site_without_the_guest": {"neighbours": "12 Ir at a mean 2.72 Å", "Voronoi_volume_A3": 14.2}, "guest_to_neighbours_A": {"Ir": [2.71, 2.71, 2.71, 2.71, 2.71, 2.71, 2.71, 2.71, 2.71, 2.71, 2.71, 2.71]}, "guest_Voronoi_volume_A3": 14.0, "largest_move_of_the_host_A": 0.01, "guest_Bader_charge_e": 0.38, "guest_Hirshfeld_moment_muB": 0.0}, "PBEsol": {"guest_Hirshfeld_moment_muB": 0.0}, "RPBE": {"guest_Hirshfeld_moment_muB": 0.0}}], "at_the_interface": [{"form": "in place of Ir, 3.4 Å from the plane (the tightest site)", "such_places_per_nm2": 0.98, "r²SCAN": {"site_without_the_guest": {"neighbours": "12 Ir at a mean 2.71 Å", "Voronoi_volume_A3": 14.1}, "guest_to_neighbours_A": {"Ir": [2.67, 2.67, 2.67, 2.7, 2.7, 2.7, 2.7, 2.7, 2.71, 2.74, 2.74, 2.74]}, "guest_Voronoi_volume_A3": 14.0, "largest_move_of_the_host_A": 0.02, "guest_Bader_charge_e": 0.36, "guest_Hirshfeld_moment_muB": 0.0, "segregation_energy_eV": 0.04}, "PBEsol": {"guest_Hirshfeld_moment_muB": 0.0}, "RPBE": {"guest_Hirshfeld_moment_muB": 0.0}}, {"form": "in place of Ir, 3.4 Å from the plane", "such_places_per_nm2": 2.93, "r²SCAN": {"site_without_the_guest": {"neighbours": "12 Ir at a mean 2.73 Å", "Voronoi_volume_A3": 14.3}, "guest_to_neighbours_A": {"Ir": [2.66, 2.69, 2.69, 2.7, 2.7, 2.7, 2.71, 2.73, 2.73, 2.74, 2.75, 2.77]}, "guest_Voronoi_volume_A3": 14.1, "largest_move_of_the_host_A": 0.02, "guest_Bader_charge_e": 0.36, "guest_Hirshfeld_moment_muB": 0.0, "segregation_energy_eV": 0.06}}, {"form": "in place of Ir, 3.4 Å from the plane", "such_places_per_nm2": 2.93, "r²SCAN": {"site_without_the_guest": {"neighbours": "12 Ir at a mean 2.73 Å", "Voronoi_volume_A3": 14.3}, "guest_to_neighbours_A": {"Ir": [2.67, 2.68, 2.68, 2.69, 2.7, 2.7, 2.71, 2.72, 2.73, 2.74, 2.79, 2.8]}, "guest_Voronoi_volume_A3": 14.2, "largest_move_of_the_host_A": 0.02, "guest_Bader_charge_e": 0.36, "guest_Hirshfeld_moment_muB": 0.0, "segregation_energy_eV": 0.06}}, {"form": "in place of Ir, 3.3 Å from the plane", "such_places_per_nm2": 2.93, "r²SCAN": {"site_without_the_guest": {"neighbours": "12 Ir at a mean 2.73 Å", "Voronoi_volume_A3": 14.4}, "guest_to_neighbours_A": {"Ir": [2.69, 2.69, 2.69, 2.69, 2.7, 2.7, 2.7, 2.71, 2.72, 2.75, 2.79, 2.81]}, "guest_Voronoi_volume_A3": 14.2, "largest_move_of_the_host_A": 0.02, "guest_Bader_charge_e": 0.37, "guest_Hirshfeld_moment_muB": 0.0, "segregation_energy_eV": 0.07}}, {"form": "in place of Ir, 3.3 Å from the plane", "such_places_per_nm2": 2.93, "r²SCAN": {"site_without_the_guest": {"neighbours": "12 Ir at a mean 2.74 Å", "Voronoi_volume_A3": 14.5}, "guest_to_neighbours_A": {"Ir": [2.69, 2.69, 2.69, 2.7, 2.7, 2.7, 2.71, 2.71, 2.74, 2.75, 2.8, 2.82]}, "guest_Voronoi_volume_A3": 14.3, "largest_move_of_the_host_A": 0.02, "guest_Bader_charge_e": 0.37, "guest_Hirshfeld_moment_muB": 0.0, "segregation_energy_eV": 0.07}}, {"form": "in place of Ir, 3.3 Å from the plane", "such_places_per_nm2": 2.93, "r²SCAN": {"site_without_the_guest": {"neighbours": "12 Ir at a mean 2.73 Å", "Voronoi_volume_A3": 14.4}, "guest_to_neighbours_A": {"Ir": [2.68, 2.69, 2.69, 2.71, 2.71, 2.71, 2.71, 2.73, 2.74, 2.75, 2.76, 2.77]}, "guest_Voronoi_volume_A3": 14.2, "largest_move_of_the_host_A": 0.02, "guest_Bader_charge_e": 0.36, "guest_Hirshfeld_moment_muB": 0.0, "segregation_energy_eV": 0.09}}], "lowest_form": {"segregation_energy_eV": {"r²SCAN": 0.04, "PBEsol": 0.04, "RPBE": 0.04}, "agreement": "In r²SCAN, PBEsol and RPBE the value is within 0.05 eV of zero."}, "cohesion": {"method": "The cell is parted between its two materials by 13 Å of vacuum, with a dipole correction, and relaxed. The change in the work of separation is the guest's energy on the faces less that in its lowest form at the interface (Rice and Wang's measure), so a positive one strengthens it and a negative one embrittles it. This is ideal brittle parting, with no plasticity, and it matters only as far as the guest gathers there. r²SCAN relaxed 3 of the potential's forms on the faces. The two materials stay joined at the cell's second interface.", "lab_check": "This sort missed its lab check, of the sign of a guest's effect on adhesion. With the guest in the lowest form that counted on either face, r²SCAN (in some cases r²SCAN+rVV10) had the right sign in 12 of 13 cases where it lowers a measured adhesion, and in 6 of 11 where it raises one (3 of 11 before we found values on oxides' faces unsound, and stopped counting them). With the guest kept on the wire's face those were 9 of 13 and 9 of 11. Most of the measurements are loose, and a bare face can be far more reactive than a real one.", "doubts": ["Some of these results are doubtful; see the notes after them."], "with_the_guest_on_the_face_of_the_wire": {"form": "in place of Ir, 2.1 Å beneath the outermost plane of the face of Ir", "r²SCAN": {"site_without_the_guest": {"neighbours": "12 Ir at a mean 2.71 Å", "Voronoi_volume_A3": 14.0}, "guest_to_neighbours_A": {"Ir": [2.66, 2.66, 2.66, 2.71, 2.71, 2.71, 2.71, 2.71, 2.71, 2.71, 2.71, 2.71]}, "guest_Voronoi_volume_A3": 13.8, "largest_move_of_the_host_A": 0.02, "guest_Bader_charge_e": 0.44, "guest_Hirshfeld_moment_muB": 0.0, "change_in_work_function_eV": -0.01, "segregation_energy_eV": -0.1}, "PBEsol": {"guest_Hirshfeld_moment_muB": 0.0}, "RPBE": {"guest_Hirshfeld_moment_muB": 0.0}, "change_in_work_of_separation_eV_per_guest": {"r²SCAN": -0.14, "PBEsol": -0.12, "RPBE": -0.12}}, "with_the_guest_on_the_face_of_the_other_material": {"form": "added, 1.5 Å beyond the outermost plane of the face of Ti", "r²SCAN": {"guest_to_neighbours_A": {"Ti": [2.28, 2.3, 2.49]}, "largest_move_of_the_host_A": 0.26, "guest_Hirshfeld_moment_muB": 0.11, "change_in_work_function_eV": 0.04}, "PBEsol": {"guest_Hirshfeld_moment_muB": 0.01}, "RPBE": {"guest_Hirshfeld_moment_muB": 0.04}}, "notes_on_the_results": {"doubts": ["In r²SCAN, PBEsol and RPBE, on the faces, the cell without the guest is magnetic, and the guest can change its moments.", "The clean Ir parts more easily within itself, so this isn't where the joint would break, and its own atoms may also gain by staying on the other face."]}}, "structure": {"about": "The lowest form at the interface, relaxed in r²SCAN, in Å, from the guest outwards. The interface is normal to z.", "cell": [[10.875, 0.0, 0.0], [-5.437, 9.418, 0.0], [-5.437, 3.139, 22.324]], "atoms": "Ru 0.00 0.00 0.00; Ir -0.01 -1.57 -2.16; Ir 1.36 0.78 -2.16; Ir -1.35 0.79 -2.16; Ir -1.39 -2.32 0.03; Ir 2.70 -0.04 0.03; Ir -1.31 2.36 0.03; Ir -1.38 -0.69 2.22; Ir 0.09 1.54 2.22; Ir 1.29 -0.84 2.22; Ir -2.74 0.03 0.03; Ir 1.34 -2.39 0.03; Ir 1.40 2.36 0.03; Ir 2.71 -1.59 -2.16; Ir -2.73 -1.56 -2.16; Ir 0.02 3.15 -2.16; Ir -2.68 1.64 2.31; Ir 2.77 1.50 2.31; Ir -0.08 -3.14 2.31; Ir 1.36 -0.79 -4.37; Ir -1.37 -0.78 -4.37; Ir 0.01 1.58 -4.37; Ir -1.36 -3.92 -2.17; Ir 4.07 0.78 -2.17; Ir -2.71 3.14 -2.17; Ir 1.36 -3.94 -2.16; Ir -4.09 0.79 -2.16; Ir 2.73 3.14 -2.16; Ir -4.06 2.37 0.06; Ir -4.09 -2.34 0.06; Ir -2.73 -3.05 2.35; Ir 4.08 -2.37 0.06; Ir -1.27 3.89 2.35; Ir 4.01 -0.84 2.35; Ir 1.44 3.93 2.35; Ir -4.12 -0.72 2.35; Ir 2.68 -3.21 2.35; Ti -0.66 1.72 4.47; Ti -1.16 -1.44 4.47; Ti 1.83 -0.29 4.47; Ir -0.02 -3.15 -4.38; Ir -2.72 1.59 -4.38; Ir 2.74 1.56 -4.38; Ir -2.72 -4.69 0.06; Ir -2.70 4.70 0.06; Ir 5.42 -0.01 0.06; Ti 1.01 -3.31 4.46; Ti -3.37 0.79 4.46; Ti 2.38 2.52 4.47; Ir 2.71 -3.14 -4.37; Ir -4.08 -0.78 -4.37; Ir 1.36 3.92 -4.37; Ir -2.73 -3.14 -4.38; Ir 4.09 -0.79 -4.38; Ir -1.36 3.94 -4.38; Ir 5.43 -1.57 -2.16; Ir 4.08 -3.93 -2.16; Ir -5.43 1.60 2.35; Ir -4.11 3.92 2.35; Ti 0.29 4.61 4.47; Ti -4.13 -2.06 4.48; Ti 3.85 -2.55 4.47; Ti -2.60 3.93 4.45; Ir 0.00 0.00 -6.54; Ir -5.44 3.14 -2.17; Ti 0.00 0.00 6.68; Ir 5.44 -3.14 2.38; Ir 1.32 -2.37 -6.57; Ir -2.71 0.04 -6.58; Ir 1.39 2.33 -6.58; Ir 2.75 -0.03 -6.57; Ir -1.40 -2.36 -6.57; Ir -1.35 2.40 -6.57; Ir -5.43 1.57 -4.38; Ir -4.08 3.93 -4.38; Ir -6.79 2.34 0.06; Ir 5.46 -4.70 0.06; Ir -5.46 4.71 0.06; Ti -2.88 -0.74 6.73; Ti 0.80 2.86 6.73; Ti 2.09 -2.12 6.73; Ti -2.14 2.22 6.75; Ti -0.84 -2.97 6.75; Ti 3.00 0.75 6.76; Ti -6.17 0.29 4.45; Ir 5.44 -3.14 -4.37; Ti -5.43 3.14 4.51; Ir 4.07 -2.37 -6.60; Ir -0.02 -4.72 -6.60; Ir -4.08 2.38 -6.60; Ir 4.10 2.35 -6.60; Ir 6.80 -3.92 -2.16; Ir -6.77 3.90 2.35; Ti -4.97 1.46 6.78; Ti -3.76 -3.68 6.73; Ir 2.70 -4.70 -6.60; Ti -1.30 5.10 6.73; Ti 5.07 -1.42 6.73; Ir 5.45 0.01 -6.60; Ir -0.09 -1.54 -8.77; Ir 1.38 0.69 -8.77; Ir -1.29 0.85 -8.77; Ir -6.80 3.92 -4.38; Ti -4.21 4.38 6.78; Ti -0.46 1.68 9.00; Ti -1.22 -1.24 9.00; Ti 1.69 -0.44 9.00; Ir -2.77 -1.50 -8.86; Ir 2.68 -1.65 -8.86; Ir 0.09 3.15 -8.86; Ti -3.29 0.92 9.02; Ti 0.85 -3.31 9.03; Ti 2.44 2.39 9.03; Ir 6.79 -2.33 -6.60; Ir 5.46 -4.71 -6.60; Ir 1.27 -3.89 -8.89; Ir -4.01 0.85 -8.89; Ir 2.73 3.05 -8.89; Ir -1.44 -3.93 -8.90; Ir 4.12 0.72 -8.90; Ir -2.68 3.21 -8.90; Ti -4.13 -1.96 9.05; Ti 0.37 4.56 9.05; Ti 3.76 -2.60 9.05; Ti -7.53 5.20 4.45; Ti -2.55 3.88 9.06; Ti -7.12 3.58 6.78; Ir 5.42 -1.60 -8.90; Ir 4.11 -3.92 -8.90; Ir -5.44 3.14 -8.92; Ti -6.23 0.27 9.06; Ti -5.44 3.14 9.10; Ti 0.66 -1.73 -11.01; Ti -1.83 0.29 -11.01; Ti 1.17 1.44 -11.01; Ir 8.16 -4.72 -6.60; Ti 3.37 -0.78 -11.01; Ir 6.78 -3.89 -8.90; Ti -0.28 -4.61 -11.02; Ti 4.13 2.06 -11.02; Ti -3.85 2.55 -11.02; Ti 2.60 -3.93 -10.99; Ti 6.17 -0.29 -10.99; Ti 5.44 -3.14 -11.05; Ti -7.52 5.27 9.06; Ti 4.43 -6.11 -11.01; Ti 8.51 -2.52 -11.01; Ti 7.54 -5.20 -10.99"}, "notes_on_the_results": {"doubts": ["Some forms at the interface were set aside, since their host stayed below the clean cell's energy without the guest. So that cell isn't its own lowest form."]}, "run_times": ["relaxations with the learned potential PET-MAD, which propose the guest's sites, 3 runs (108 to 148 atoms): 188 to 427 s each on 16 vCPUs (AMD EPYC).", "r²SCAN relaxation, 4 runs (108 to 109 atoms): 135 to 591 s each on 8 vCPUs (AMD EPYC).", "r²SCAN single point, with a search for lower electronic states, in the DFT code (108 atoms): 302 s on 16 vCPUs (AMD EPYC).", "r²SCAN single point, with a search for lower electronic states, in the DFT code, 3 runs (108 to 148 atoms): 52 to 123 s each on one H200.", "PBEsol stresses of the perfect crystal, for its lattice, in the DFT code (1 atoms): 5 s on 16 vCPUs (AMD EPYC).", "PBEsol single point, with a search for lower electronic states, in the DFT code, 2 runs (108 atoms): 196 to 259 s each on 8 vCPUs (AMD EPYC).", "RPBE stresses of the perfect crystal, for its lattice, in the DFT code (1 atoms): 5 s on 16 vCPUs (AMD EPYC).", "RPBE single point, with a search for lower electronic states, in the DFT code, 2 runs (108 atoms): 175 to 401 s each on 8 vCPUs (AMD EPYC).", "r²SCAN relaxation, 2 runs (148 atoms): 15 to 32 s each on one H200.", "r²SCAN relaxation, 8 runs (148 to 149 atoms): 237 to 2,453 s each on 16 vCPUs (AMD EPYC, AMD EPYC 9755, Intel Xeon Platinum 8259CL).", "r²SCAN relaxation, 11 runs (148 to 149 atoms): 13 to 95 s each on one H100.", "r²SCAN single point, with a search for lower electronic states, in the DFT code, 8 runs (148 to 149 atoms): 89 to 143 s each on one H100.", "PBEsol single point, with a search for lower electronic states, in the DFT code, 4 runs (148 to 149 atoms): 36 to 78 s each on one H100.", "PBEsol single point, with a search for lower electronic states, in the DFT code (148 atoms): 1,102 s on 16 vCPUs (Intel Xeon 6975P-C).", "RPBE single point, with a search for lower electronic states, in the DFT code, 4 runs (148 to 149 atoms): 37 to 86 s each on one H100.", "RPBE single point, with a search for lower electronic states, in the DFT code (148 atoms): 1,707 s on 16 vCPUs (Intel Xeon)."]}